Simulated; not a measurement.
{"formula": "CsK4ReO6", "space_group": "C2/m", "property": "relaxed structure and formation energy", "method": {"name": "r²SCAN", "program": "dft", "known_error": "On oxides and halides in our tests, it missed measured formation enthalpies by 0.07 eV per atom and volumes by 1% on average. Its competing phases and elements may have used any of our builds. Put on one zero, their energies agreed within 0.13 meV per atom in nine of ten, but about one magnetic run in fifty ended in another state."}, "notes": ["A learned potential took the relaxation's first steps, and DFT finished it. No distortion of lower symmetry was looked for, except any that an order of spins or orbitals brings, so the crystal may be unstable against one.", "The values with spin–orbit coupling rest on a further run, with no atom moved. All the others leave it out.", "The hull is built from a list of measured and predicted phases of these elements, in the same method. Most of those were relaxed by a learned potential and then loosely by DFT, which in a few left the potential's cell as it was.", "In our tests the cohesive energies of 22 transition metals missed by 0.4 eV per atom on average, and a compound carries its elements' errors in proportion.", "A label such as K1 counts that element's sites, in the structure's order.", "The formation energy is relative to bcc Cs, bcc K, hcp Re and O₂ molecules.", "Our list of phases has no other structure of this formula, so none was compared.", "The gap in r²SCAN is typically 20 to 30% too narrow, by our tests."], "structure": {"cell": {"a": 6.487, "b": 10.853, "c": 6.292, "beta": 106.09}, "sites": [["Cs", "2a", 0, 0, 0], ["K", "4g", 0, 0.3413, 0], ["K", "4h", 0, 0.1662, 0.5], ["Re", "2d", 0, 0.5, 0.5], ["O", "4i", 0.3164, 0, 0.6891], ["O", "8j", 0.1708, 0.3763, 0.6779]], "relaxed_in": "r²SCAN", "before_relaxation": {"source": "a calculated one from the Open Quantum Materials Database", "space_group": "C2/m", "cell": {"a": 6.463, "b": 10.835, "c": 6.292, "beta": 106.28}, "sites": [["Cs", "2a", 0, 0, 0], ["K", "4g", 0, 0.3397, 0], ["K", "4h", 0, 0.1663, 0.5], ["Re", "2d", 0, 0.5, 0.5], ["O", "4i", 0.313, 0, 0.6901], ["O", "8j", 0.1738, 0.3743, 0.6809]]}}, "values": {"formation_energy_eV_per_atom": -1.814, "energy_above_hull_meV_per_atom": 15, "cohesive_energy_eV_per_atom": 4.2, "band_gap_eV": 2.71, "gap_is_direct": false, "least_direct_gap_eV": 2.81, "density_g_per_cm3": 4.46, "volume_Å3_per_atom": 17.73, "magnetic_order": "none", "formation_energy_with_spin_orbit_eV_per_atom": -1.808, "band_gap_with_spin_orbit_eV": 2.65, "least_direct_gap_with_spin_orbit_eV": 2.75, "dimensions_of_bonding": 3, "is_polar": false, "nearest_neighbours_Å": {"Re–O": 1.9, "K–O": 2.59, "Cs–O": 2.84}, "neighbours": {"Cs": "6 O (4 at 2.84 and 2 at 3.20 Å)", "K1": "6 O (2 at 2.59, 2 at 2.63 and 2 at 3.44 Å) and 1 K at 3.44 Å [4 more O at 4.00 to 4.12 Å]", "K2": "6 O (2 at 2.64, 2 at 2.71 and 2 at 2.74 Å)", "Re": "6 O at 1.90 Å [ReO₆ octahedron]", "O1": "1 Re at 1.90 Å, 4 K (2 at 2.63 and 2 at 2.74 Å) and 1 Cs at 3.20 Å", "O2": "1 Re at 1.90 Å, 4 K (3 at 2.59 to 2.71 and 1 at 3.44 Å) and 1 Cs at 2.84 Å"}, "shortest_distances_of_other_pairs_Å": {"K–Re": 3.59, "Cs–K": 3.63, "Cs–Re": 3.84}, "lowest_mixture_of_other_formulas": [{"formula": "K5ReO6", "space_group": "C2/m", "share_of_atoms": 0.8, "formation_energy_eV_per_atom": -1.845, "structure_is_by_analogy": true}, {"formula": "Cs5ReO6", "space_group": "C2/m", "share_of_atoms": 0.2, "formation_energy_eV_per_atom": -1.765, "structure_is_by_analogy": true}], "energy_above_that_mixture_meV_per_atom": 15}, "notes_on_the_results": {"notes": ["No moments survive from a start with parallel spins.", "The band gap is indirect, from the zone-boundary point k = (0.5, 0.5, 0) to the zone-boundary point k = (0.5, 0.5, −0.5). The least direct gap lies at the zone-boundary point k = (0.5, 0.5, −0.5). Here k is in the reciprocal axes of the conventional cell."]}, "run_times": {"relaxation_and_ground_state": ["The learned potential PET-MAD, first guess at the structure, which DFT may not use (12 atoms): 11 s on 4 vCPUs (AMD EPYC).", "r²SCAN single point, 3 runs (12 atoms): from 8 s (30 k-points) to 19 s (192 k-points) on 4 vCPUs (Intel Xeon), summing to 42 s.", "r²SCAN relaxation (12 atoms, 48 k-points, 5 steps): 15 s on 4 vCPUs (Intel Xeon).", "r²SCAN single point with band energies, 2 runs (12 atoms, 48 k-points): 10 s (bands at 25 k-points) and 19 s (bands at 75 k-points) on 4 vCPUs (Intel Xeon).", "r²SCAN+SOC single point with band energies (12 atoms, 30 k-points, bands at 8 k-points): 12 s on 16 vCPUs (Intel Xeon).", "Together these used 9.7 vCPU-minutes."]}}